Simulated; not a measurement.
{"formula": "CeYb3S6", "space_group": "P2_1/m", "property": "surface energy and work function", "of": {"face": "(0 0 1)", "terminations": ["Yb, with S at 0.28 Å beneath it as cut", "S, with S at 0.30 Å and Ce at 0.62 Å beneath it as cut"]}, "method": {"name": "r²SCAN+rVV10 on a slab", "program": "dft", "known_error": "In our r²SCAN tests on four faces of Fe and Ni, work functions were 0.25 to 1.0 eV too low, and Fe's mean surface energy matched measurement; other magnets' are untested."}, "notes": ["The slab was started in the crystal's magnetic order, and no other was tried at the face.", "Its f electrons can settle in other orbitals than the crystal's, which isn't checked directly. In our tests that moved a metal's surface energy by about 0.1 J/m², and made an oxide's far too high.", "The surface stress is rough: in our test on one face of a metal, it went from 0.8 to 1.9 N/m with the mesh and the thickness.", "The moments are sizes, for each element's outermost atoms, however deep those lie. Each is within a sphere whose radius is about 0.4 of its atom's shortest bond, so a change in that bond at the face changes the value by that alone.", "The cut breaks 11.4 Yb–S (2.69 to 2.95 Å) and 6.8 Ce–S (2.85 to 2.93 Å) bonds per nm², for the two new faces together.", "The slab's two sides differ, so its energy and stress are their means, and any pair of numbers is in the order of the terminations.", "The slab is bare and stoichiometric. A learned potential (PET-OMat) chose its cut and starting positions, from which r²SCAN+rVV10 relaxed it, with its middle held. A reconstruction may have been missed, and no other thickness was tried.", "The values leave out spin–orbit coupling.", "The remaining notes are on the crystal's structure and ground state.", "r²SCAN leaves the 4f electron of trivalent Ce at the Fermi level, which can make an insulator a metal. A partly filled 4f shell has several states in r²SCAN, and a calculation can end in one that is up to 0.1 eV per atom above the lowest. r²SCAN binds trivalent Yb too weakly, by about 0.6 eV for each Yb atom beyond its usual error, and divalent YbCl₂ by 0.4, in our tests against measurement. It also puts Yb's filled 4f levels too high, which narrows the gap of a compound of divalent Yb or closes it.", "r²SCAN+rVV10 can give a metal moments that are too large, or that the real one lacks, and can choose the wrong order."], "caution": "Some of these results are doubtful; see the notes after them.", "values": {"mean_surface_energy_J_per_m2": 0.83, "work_function_eV": [6.34, 5.67], "mean_tensile_surface_stress_averaged_over_directions_N_per_m": -0.2, "outer_atoms_move_out_from_slab_middle_A": [{"Yb": -1.63}, {"S": -0.2}], "moment_within_spheres_of_topmost_atoms_μB": [{"Yb": 0.59, "Ce": 0.26}, {"Yb": 0.6, "Ce": 0.02}], "their_moment_within_spheres_in_the_crystal_μB": [{"Yb": 0.66, "Ce": 0.4}, {"Yb": 0.66, "Ce": 0.4}]}, "structure": {"cell": {"a": 11.171, "b": 3.939, "c": 10.859, "beta": 108.98}, "sites": [["Ce", "2e", 0.1972, 0.25, 0.051], ["Yb", "2e", 0, 0.25, 0.6773], ["Yb", "2e", 0.3355, 0.25, 0.443], ["Yb", "2e", 0.5866, 0.25, 0.1622], ["S", "2e", 0.1134, 0.25, 0.4795], ["S", "2e", 0.2495, 0.25, 0.8107], ["S", "2e", 0.5571, 0.25, 0.3932], ["S", "2e", 0.5975, 0.25, 0.9185], ["S", "2e", 0.7756, 0.25, 0.7416], ["S", "2e", 0.9605, 0.25, 0.111]], "relaxed_in": "r²SCAN+rVV10", "starting_structure": "a calculated one from the Materials Project", "slab": {"atoms": 20, "thickness_A": 10.3, "surface_cell": {"a": 3.94, "b": 11.17, "gamma": 90.0}}}, "ground_state": {"method": "r²SCAN+rVV10", "program": "dft", "energy_above_hull_meV_per_atom": 24, "magnetic_order": "ferrimagnetic", "kind_of_order_is_decided_in_this_method": false}, "notes_on_the_results": {"notes": ["Relaxing forms new Yb–S bonds of 2.89 Å in place of severed ones.", "It moves Yb atoms by up to 2.2 Å, so the values are of a face that has rearranged, and may no longer end as it was cut.", "The final run, on a finer mesh than the relaxation's, leaves forces of up to 0.11 eV/Å, so the moves are rough.", "Another cut of this face gives 0.94 J/m², as the mean of its two sides.", "The remaining notes are on the crystal's structure and ground state.", "The crystal's relaxation moved far from the starting structure.", "The magnetic order is undecided, since the runs disagree on how the lowest states rank.", "With an open 4f shell on Yb, the crystal may really have a gap: in our tests r²SCAN left none in NaYbS₂, to which HSE06 gave 2.2 eV."]}, "run_times": {"this_property": ["The learned potential PET-OMat, first guess at the structure, which DFT may not use (20 atoms): 8 s on 4 vCPUs (Intel Xeon).", "The learned potential PET-OMat, screening and relaxations of candidate slabs, 4 runs: from 63 s (at most 96 atoms, 1 face) to 5.3 min (at most 96 atoms, 13 faces) on 16 vCPUs (AMD EPYC), summing to 10 min.", "r²SCAN+rVV10 relaxation in a fixed cell, 4 runs (spin-polarised, cell with vacuum): from 72 s (20 atoms, 40 k-points, 5 steps) to 14 min (60 atoms, 20 k-points, 11 steps) on 16 vCPUs (Intel Xeon), summing to 24 min.", "r²SCAN+rVV10 single point, 7 runs (spin-polarised): from 64 s (20 atoms, 70 k-points, cell with vacuum) to 12 min (60 atoms, 28 k-points, cell with vacuum) on 16 vCPUs (Intel Xeon), summing to 27 min.", "Together these used 16 vCPU-hours.", "These runs were for 4 cuts of its faces together."]}}